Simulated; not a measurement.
{"formula": "La5Sn3Cl", "space_group": "P6_3/mcm", "property": "Bader charges", "method": {"name": "r²SCAN, with Bader's analysis of the density", "program": "our DFT code", "known_error": "In our tests on over 100 crystals, our DFT code's and VASP's mean charges of an element differed by 0.01 e in the median, and by about 0.3 e at most, in perchlorates, where our DFT code's match a calculation with all the electrons."}, "notes": ["Sites are numbered by element in the order of the structure's list, and are given only where an element's atoms differ by 0.05 e or more.", "A Bader charge is not an oxidation state: in a salt it's usually smaller, and in an alloy it also counts how the atoms share the space.", "Our own script averages the atoms' charges, and gives any maximum of the density on a bond between two like atoms of a non-metal or metalloid to those atoms.", "Electrons between the atoms, as in an electride, count as an atom's unless the density has a maximum there.", "The values leave out spin–orbit coupling.", "The remaining notes are on the crystal's structure and ground state.", "r²SCAN can give a metal moments that are too large, or that the real one lacks, and can choose the wrong order."], "values": {"mean_charges_e": {"La": 1.3, "Sn": -1.88, "Cl": -0.89}, "charges_of_unlike_sites_e": {"La1": 1.16, "La2": 1.4}, "mean_basin_volumes_Å3": {"La": 25.9, "Sn": 42.5, "Cl": 24.5}}, "structure": {"cell": {"a": 9.655, "c": 6.976}, "sites": [["La", "4d", "1/3", "2/3", 0], ["La", "6g", 0.2635, 0, 0.25], ["Sn", "6g", 0.6128, 0, 0.25], ["Cl", "2b", 0, 0, 0]], "relaxed_in": "r²SCAN", "starting_structure": "a measured one from the Crystallography Open Database"}, "ground_state": {"method": "r²SCAN", "program": "our DFT code", "energy_above_hull_meV_per_atom": 0, "magnetic_order": "ferromagnetic"}, "run_times": {"this_property": ["Our DFT code, r²SCAN single point with Bader charges (18 atoms, 175 k-points, spin-polarised): 54 s on 16 vCPUs (AMD EPYC)."]}}